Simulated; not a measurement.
{"material": "amorphous Zr₅₅Al₄₅ oxynitride with 10% N", "family": "amorphous high-κ oxides", "design": {"base": "Zr", "second": "Al", "second_percent": 45, "third": null, "third_percent": 0, "fourth": null, "fourth_percent": 0, "nitrogen": 10}, "nominal_atomic_percent": {"Al": 16.73, "N": 6.28, "O": 56.55, "Zr": 20.44}, "method": "One cell of this glass, which learned potentials quenched from the melt and DFT then relaxed. One cell's values scatter about the glass's. Springs kept the hot anions from pairing. So fast a quench leaves more disorder than a real glass has, and the composition may really crystallise or unmix. VASP then calculated the cells in r²SCAN+rVV10 at one k-point, without spin. A cell counts as relaxed if no force is over 0.15 eV/Å. A learned potential proposes how the ions follow a strain or a field, and directions in which it slides are pinned. That can leave one cell's modulus a fifth too high. The moduli are Voigt's averages, an upper bound. Neighbours are counted within 1.32 times the cation's usual distance to its three nearest anions, and their means are over the cations. The mean bond length averages each kind of bond's median. The formation energy is from the elements' crystals and molecules, whose runs had their own cutoff and k-meshes, with no correction. The electrons' responses are plain r²SCAN's. The spectrum is of independent electrons on a finer mesh, with the empty bands raised by HSE06's shift. Tauc's line is fitted where α is 30,000 to 200,000 per cm, and no gap is given where it ends well below the cells' lowest transitions. The index is at 633 nm, from ε∞ in a finite field, with that spectrum's dispersion.", "check_against_measurements": {"summary": "Against measurements on dense films and bulk glasses of oxides and oxynitrides, this method's mean error, and its root-mean-square error in a change, were: density 1% low and 5% (45 cases); Young's modulus 18% low and 21% (29 cases); index 1% high and 3% (34 cases); dielectric constant κ 3% low and 37% (76 cases); Tauc gap 13% low and 23% (31 cases, and 1 with no value). Over amorphous materials of all sorts, they were 1% high and 2% for 50 bond lengths, and 1% high and 13% for 53 coordination numbers. No formation energy or thermal conductivity was compared.", "properties": {"density": {"bar": "met", "least_change_taken_as_resolved": "12%"}, "Young's modulus": {"bar": "missed, with an error in a change of 21% (23% among films), against a bar of 11% and 64% for predicting no change", "least_change_taken_as_resolved": "26%"}, "refractive index": {"bar": "missed, with an error in a change of 4.1% among films, against a bar of 3.5% and 19% for predicting no change", "least_change_taken_as_resolved": "7%"}, "dielectric constant κ": {"bar": "missed, with an error in a change of 37% (45% among films), against a bar of 15% and 90% for predicting no change", "least_change_taken_as_resolved": "57%"}, "Tauc gap": {"bar": "missed, with an error in a change of 23%, against a bar of 9% and 39% for predicting no change", "least_change_taken_as_resolved": "26%"}, "mean bond length": {"bar": "missed, with an error in a change of 2.7% among films, against a bar of 2% and 22% for predicting no change", "least_change_taken_as_resolved": "4%"}, "mean coordination number": {"bar": "missed, with an error in a change of 13% (15% among films), against a bar of 10% and 69% for predicting no change", "least_change_taken_as_resolved": "17%"}}}, "known_limit": "In the comparison with measurements, five of nine films with much La or Zr had a calculated κ of 1.6 to 1.8 times the measured one, though two of LaLuO₃ had a third too little. So a rise in κ that comes from adding either may not be real.", "atoms_in_the_cell": {"Al": 16, "N": 6, "O": 55, "Zr": 20}, "density_g_per_cm3": 4.623, "youngs_modulus_gpa": 140.964, "mean_coordination": 5.444, "mean_bond_length_angstrom": 2.016, "formation_energy_ev_per_atom": -3.244, "bulk_modulus_gpa": 143.028, "shear_modulus_gpa": 52.766, "failures": [], "structure_from_the_learned_potential": {"cubic_cell_side_angstrom": 10.5, "positions_angstrom": {"Al": [[10.281, 7.242, 6.591], [5.417, 8.568, 7.894], [9.097, 4.753, 7.583], [2.874, 10.035, 2.63], [5.437, 9.065, 1.851], [4.459, 3.178, 6.043], [5.105, 0.282, 10.292], [3.566, 5.172, 9.011], [7.357, 7.078, 6.05], [9.487, 7.315, 9.658], [4.798, 8.467, 4.873], [4.871, 2.703, 8.912], [5.446, 5.769, 4.379], [6.329, 5.203, 7.425], [10.067, 2.652, 9.44], [2.698, 7.395, 7.1]], "N": [[2.443, 5.713, 7.721], [6.333, 1.939, 9.878], [6.289, 7.427, 4.642], [9.296, 3.434, 0.422], [0.829, 2.541, 2.027], [3.968, 5.921, 3.291]], "O": [[9.694, 3.811, 6.118], [9.7, 10.327, 5.237], [2.152, 9.835, 9.299], [3.329, 7.588, 5.437], [0.916, 6.436, 2.388], [0.573, 10.354, 1.257], [5.998, 9.829, 8.989], [3.849, 1.226, 9.386], [0.556, 7.96, 10.379], [9.347, 4.813, 2.972], [1.156, 1.862, 9.713], [6.512, 7.762, 1.753], [3.513, 0.871, 1.703], [4.415, 9.17, 0.4], [4.39, 9.299, 3.321], [0.109, 4.026, 8.401], [6.804, 4.936, 3.585], [0.655, 6.043, 5.642], [8.889, 8.985, 9.371], [7.766, 0.185, 7.006], [2.32, 8.589, 1.778], [1.033, 8.412, 4.097], [0.994, 1.826, 6.043], [5.369, 2.187, 7.238], [7.655, 4.628, 8.589], [8.84, 7.957, 5.884], [7.557, 2.415, 2.523], [8.799, 2.162, 8.256], [7.584, 2.286, 5.51], [9.147, 10.085, 2.659], [2.043, 4.178, 4.62], [4.552, 3.107, 1.895], [9.205, 0.913, 10.375], [5.344, 9.412, 6.311], [2.213, 4.434, 1.262], [2.86, 10.4, 6.536], [6.689, 0.034, 4.106], [7.783, 5.348, 6.221], [9.062, 6.28, 0.542], [1.124, 8.289, 6.972], [6.356, 7.068, 7.541], [3.812, 8.049, 8.306], [6.074, 0.163, 1.394], [3.545, 3.611, 9.881], [8.969, 7.628, 3.084], [0.245, 0.307, 7.762], [9.616, 6.481, 8.06], [4.849, 2.081, 4.666], [1.985, 0.403, 3.895], [5.159, 4.532, 8.514], [5.212, 4.781, 5.889], [3.002, 2.986, 7.073], [3.673, 6.307, 10.389], [6.329, 5.066, 0.935], [9.78, 2.227, 4.055]], "Zr": [[0.212, 8.473, 2.193], [7.703, 6.292, 2.157], [2.26, 1.075, 7.934], [5.713, 1.691, 2.728], [7.732, 0.461, 9.018], [1.32, 2.369, 4.026], [9.408, 1.57, 6.354], [1.379, 4.314, 6.721], [9.509, 1.518, 1.895], [8.266, 9.219, 4.203], [8.332, 3.834, 4.426], [2.561, 2.382, 0.72], [2.048, 6.366, 4.041], [2.794, 8.187, 10.282], [0.16, 4.659, 1.47], [4.216, 5.061, 1.5], [6.149, 0.81, 5.934], [0.199, 10.035, 9.775], [1.169, 9.885, 5.582], [7.34, 3.705, 10.376]]}}, "structure_relaxed_by_dft": {"cubic_cell_side_angstrom": 10.497, "positions_angstrom": {"Al": [[10.276, 7.238, 6.582], [5.411, 8.564, 7.896], [9.093, 4.744, 7.581], [2.867, 10.036, 2.64], [5.435, 9.066, 1.861], [4.446, 3.187, 6.035], [5.122, 0.286, 10.29], [3.568, 5.169, 9.004], [7.355, 7.082, 6.059], [9.49, 7.316, 9.648], [4.798, 8.476, 4.874], [4.868, 2.696, 8.907], [5.453, 5.774, 4.383], [6.333, 5.198, 7.432], [10.064, 2.651, 9.437], [2.692, 7.404, 7.097]], "N": [[2.445, 5.717, 7.713], [6.328, 1.923, 9.881], [6.292, 7.436, 4.648], [9.294, 3.424, 0.427], [0.84, 2.556, 2.026], [3.975, 5.919, 3.291]], "O": [[9.688, 3.804, 6.116], [9.687, 10.324, 5.22], [2.152, 9.832, 9.305], [3.33, 7.595, 5.438], [0.912, 6.435, 2.394], [0.589, 10.366, 1.272], [6.001, 9.815, 8.992], [3.845, 1.218, 9.393], [0.553, 7.966, 10.38], [9.347, 4.804, 2.97], [1.144, 1.844, 9.712], [6.513, 7.764, 1.767], [3.521, 0.88, 1.73], [4.414, 9.177, 0.409], [4.384, 9.299, 3.326], [0.112, 4.022, 8.402], [6.806, 4.948, 3.579], [0.66, 6.041, 5.642], [8.897, 8.988, 9.358], [7.754, 0.187, 6.995], [2.315, 8.586, 1.794], [1.028, 8.416, 4.108], [0.991, 1.818, 6.039], [5.35, 2.188, 7.23], [7.655, 4.596, 8.582], [8.84, 7.952, 5.875], [7.549, 2.425, 2.504], [8.813, 2.144, 8.252], [7.572, 2.284, 5.495], [9.119, 10.071, 2.634], [2.051, 4.174, 4.627], [4.555, 3.115, 1.871], [9.198, 0.906, 10.378], [5.339, 9.41, 6.317], [2.219, 4.437, 1.236], [2.866, 10.396, 6.545], [6.671, 0.038, 4.099], [7.783, 5.351, 6.22], [9.06, 6.279, 0.526], [1.12, 8.283, 6.97], [6.362, 7.066, 7.556], [3.805, 8.052, 8.305], [6.085, 0.157, 1.397], [3.528, 3.599, 9.854], [8.965, 7.614, 3.083], [0.255, 0.285, 7.746], [9.614, 6.477, 8.054], [4.846, 2.095, 4.656], [1.974, 0.401, 3.906], [5.162, 4.525, 8.52], [5.219, 4.785, 5.897], [2.994, 2.998, 7.069], [3.669, 6.305, 10.379], [6.333, 5.075, 0.924], [9.777, 2.222, 4.051]], "Zr": [[0.21, 8.471, 2.206], [7.706, 6.286, 2.144], [2.261, 1.084, 7.935], [5.705, 1.692, 2.717], [7.744, 0.437, 9.008], [1.323, 2.368, 4.022], [9.392, 1.563, 6.336], [1.372, 4.319, 6.72], [9.504, 1.514, 1.904], [8.248, 9.206, 4.191], [8.326, 3.84, 4.427], [2.57, 2.374, 0.718], [2.058, 6.375, 4.044], [2.797, 8.187, 10.285], [0.174, 4.66, 1.469], [4.231, 5.073, 1.492], [6.131, 0.812, 5.926], [0.209, 10.043, 9.781], [1.158, 9.893, 5.601], [7.334, 3.684, 10.382]]}}, "run_times": ["melt and quench on the learned potential PET-MAD-S 1.6 (with VASP's single points, to correct its pressure), 6 runs (97 to 102 atoms): 6,148 to 7,537 s each on 4 vCPUs (AMD EPYC).", "r²SCAN+rVV10 relaxation in VASP, 6 runs (97 to 102 atoms): 271 to 478 s each on 16 vCPUs (AMD EPYC, Intel Xeon).", "r²SCAN response to a field in VASP, 4 runs (97 to 102 atoms): 844 to 1,849 s each on 16 vCPUs (AMD EPYC, Intel Xeon).", "r²SCAN+rVV10 force constants in VASP, 4 runs (97 to 102 atoms): 516 to 1,362 s each on 16 vCPUs (AMD EPYC, Intel Xeon).", "r²SCAN+rVV10 elastic constants in VASP, 6 runs (97 to 102 atoms): 649 to 1,151 s each on 16 vCPUs (AMD EPYC, Intel Xeon).", "HSE06 levels in VASP, 4 runs (97 to 102 atoms): 209 to 293 s each on 16 vCPUs (AMD EPYC).", "r²SCAN optical spectrum in VASP, 4 runs (97 to 102 atoms): 568 to 938 s each on 16 vCPUs (AMD EPYC, Intel Xeon)."]}